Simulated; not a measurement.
{"formula": "PuSn2", "space_group": "I4_1/amd", "property": "a calculation that gave no result", "of": {"calculation": "a slab", "settings": {"faces": 3, "most_electrons": 2100, "hybrid_electrons": 1200, "states": true, "thickness": 12, "hybrid": false}, "face": "(1 0 3)", "cut": "2 of 2"}, "method": {"name": "a slab, for the crystal as relaxed in r²SCAN", "program": "dft"}, "notes": ["The remaining notes are on the crystal's structure and ground state.", "A partly filled 5f shell has several states in r²SCAN, and a calculation can end in one that is up to 0.1 eV per atom above the lowest, with another gap and another ranking of the magnetic orders. In our tests, r²SCAN's volumes for metals with moments on plutonium ran from 6% too small to 10% too large.", "The ground state's moments on plutonium are the spins alone, without the orbital moments that spin–orbit coupling brings. The real moments on plutonium, and their order, may be quite different, and in many such metals they vanish.", "DFT can miss strong correlation in the 5f bands of plutonium, so the real states at the Fermi level may be quite different.", "r²SCAN can give a metal moments that are too large, or that the real one lacks, and can choose the wrong order."], "caution": "The crystal's structure or ground state is in some doubt; see the notes after the results.", "structure": {"origin_choice": 2, "cell": {"a": 4.613, "c": 29.579}, "sites": [["Pu", "8e", 0, 0.25, 0.2995], ["Sn", "8e", 0, 0.25, 0.1236], ["Sn", "8e", 0, 0.25, 0.7879]], "relaxed_in": "r²SCAN", "starting_structure": "a calculated one from the Materials Project"}, "ground_state": {"method": "r²SCAN", "program": "dft", "energy_above_hull_meV_per_atom": 10, "magnetic_order": "antiferromagnetic"}, "notes_on_the_results": {"notes": ["The slab of (1 0 3) gave no values. A run needed more time or memory than it was given.", "The remaining notes are on the crystal's structure and ground state.", "In its magnetic order, a distortion strains the crystal by up to 0.5% and shifts atoms by up to 0.03 Å, which is averaged out in the structure that is given."]}, "run_times": {"this_calculation": ["The learned potential PET-OMat, first guess at the structure, which DFT may not use (24 atoms): 11 s on 4 vCPUs (AMD EPYC).", "The learned potential PET-OMat, screening and relaxations of candidate slabs, 3 runs (at most 96 atoms): from 65 s (1 face) to 2.5 min (9 faces) on 16 vCPUs (AMD EPYC), summing to 4.7 min.", "r²SCAN relaxation in a fixed cell, 2 runs (24 atoms, 32 k-points, spin-polarised, cell with vacuum, 4 steps): 6.5 to 8.2 min each on 16 vCPUs (AMD EPYC).", "r²SCAN relaxation in a fixed cell, 2 runs (48 atoms, 24 k-points, spin-polarised, cell with vacuum, 5 steps): 5.8 to 6.7 h each on 32 vCPUs (AMD EPYC).", "r²SCAN single point, 2 runs (24 atoms, 72 k-points, spin-polarised, cell with vacuum): 6.2 to 7.5 min each on 16 vCPUs (AMD EPYC).", "r²SCAN single point (24 atoms, 360 k-points, spin-polarised): 7.7 min on 32 vCPUs (AMD EPYC).", "r²SCAN relaxation in a fixed cell, with its SCF unconverged, 6 runs (48 atoms, 24 k-points, spin-polarised, cell with vacuum): 44 min to 2.8 h each on 16 vCPUs (AMD EPYC), summing to 8.4 h.", "r²SCAN relaxation in a fixed cell, out of memory, 2 runs (48 atoms, 24 k-points, spin-polarised, cell with vacuum): 7 to 11 s each on 32 vCPUs (AMD EPYC).", "r²SCAN single point, with its SCF unconverged, 4 runs (48 atoms, 48 k-points, spin-polarised, cell with vacuum): 52 to 92 min each on 32 vCPUs (AMD EPYC), summing to 4.9 h.", "r²SCAN single point, out of memory, 2 runs (48 atoms, 48 k-points, spin-polarised, cell with vacuum): 4 to 6 s each on 32 vCPUs (AMD EPYC).", "Together these used 704 vCPU-hours."]}}